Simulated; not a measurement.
{"formula": "Ti4BC2", "space_group": "Cmcm", "property": "optical response and colour of a metal", "method": {"name": "r²SCAN", "program": "dft", "known_error": "In our tests on 21 metals, its reflectance near 633 nm missed the measured one by 4 percentage points in the median, but by 19 to 28 in copper, TiN and AuAl₂, and in an earlier test by 38 in VN."}, "notes": ["The spectrum is that of independent particles, without local fields or spin–orbit coupling. The free electrons' damping isn't calculated, but taken as 0.1 eV. The transitions between bands are smeared by 0.1 eV, and their lifetimes, which would smooth peaks and dips, are left out.", "A reflectance is a flat surface's at normal incidence, and the colour is that of its mirror reflection in daylight. They and ε are means over polarisations. The film is free-standing and has that mean ε, and the sunlight is AM1.5G. The sphere is far smaller than the wavelength, and a value for a range is a mean over photon energy.", "The lowest plasmon is taken as the first energy at which ε₁ rises through zero with an ε₂ under 2, or under 5 if that zero is sharp. The strongest peak of energy loss can lie far higher. Over 8 eV ε₁ often grazes zero, so the plasmon can be many eV wide, and another zero could have counted. Its energy hasn't been tested against measurement."], "structure": {"cell": {"a": 3.076, "b": 10.133, "c": 10.384}, "sites": [["Ti", "4a", 0, 0, 0], ["Ti", "4c", 0, 0.448, 0.25], ["Ti", "8f", 0, 0.2687, 0.6161], ["B", "4c", 0, 0.1086, 0.25], ["C", "8f", 0, 0.3637, 0.0624]], "relaxed_in": "r²SCAN", "starting_structure": "a calculated one from the Alexandria database"}, "values": {"unscreened_plasma_energy_of_free_electrons_eV": 2.86, "least_unscreened_plasma_energy_over_polarisations_eV": 2.23, "polarisation_of_plasmon_and_onset": "along a", "lowest_plasmon_eV": 21.08, "interband_onset_eV": null, "reflectance_percent": {"450 nm": 45, "550 nm": 47, "633 nm": 50, "650 nm": 50}, "permittivity_at_633_nm": {"ε1": 5.6, "ε2": 20}, "interband_ε2": {"0.5 eV": 55, "0.75 eV": 34, "1 eV": 25, "1.25 eV": 16, "1.5 eV": 16, "2 eV": 19, "3 eV": 14, "5 eV": 11}, "colour_CIELAB": {"L*": 74, "a*": 2, "b*": 3, "C*": 4}, "sunlight_absorbed_by_an_opaque_piece_percent": 49, "daylight_through_a_10_nm_film_percent": 26, "width_of_hyperbolic_range_eV": 0.0, "absorption_of_a_small_sphere_in_water_um2_per_um3": {"400 to 700 nm": 13, "700 to 1350 nm": 5.8}, "mean_interband_ε2_from_800_to_2500_nm": 26}, "ground_state": {"method": "r²SCAN", "program": "dft", "energy_above_hull_meV_per_atom": 86, "magnetic_order": "none"}, "notes_on_the_results": {"notes": ["The free electrons' plasma energy is 2.86 eV (3.5 along a, 2.7 along b and 2.2 along c). The plasmon is given for light polarised along a, where the crystal conducts best. That polarisation's ε₁ first rises through zero at 0.87 eV, but with an ε₂ of 23 that is too damped to count as a plasmon. The lowest zero that is sharp, or has little loss, is the plasmon at 21.08 eV.", "Up to 8 eV, the mean ε₂ of the transitions between bands has a local peak of 21 at 1.8 eV. For light polarised along a, the ε₂ of the transitions between bands is already over 1 at 0.3 eV, the lowest energy that is looked at, so no onset is given. A clear window, in which it stays under 1 just above the plasmon, is looked for only where the plasmon lies under 5 eV.", "At 633 nm, depending on the polarisation, it reflects 54% along a, 44% along b and 51% along c, a contrast of 10 points.", "Between 0.5 and 5 eV, a small sphere of it in water absorbs with its most prominent peak at 1.31 eV, where its cross-section for each volume is 7.2 μm² per μm³ and ε is −2.3 + 14i for the polarisation that absorbs most. By 5 eV that cross-section has risen further, to 44. The sphere's plasmon needs ε₁ near −3.5 and a small ε₂.", "From 3.62 eV to 5.34 eV, ε₁ is negative for one polarisation and positive for another, and that is the widest of several such stretches. But to count as hyperbolic it has to be larger in size than ε₂ in both, and no such range is 0.05 eV wide. Within that stretch it comes nearest at 5.08 eV, where ε is −0.12 + 9.6i along a, −1.3 + 11i along b and 1.4 + 12i along c."]}, "run_times": {"this_property": ["r²SCAN single point with independent-particle optics (14 atoms, 450 k-points, 225-point k-mesh for the optics, 154 bands, k·p interpolation between the k-points): 2.3 min on 4 vCPUs (Intel Xeon)."]}}